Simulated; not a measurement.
{"formula": "DyAgPb", "space_group": "P6_3mc", "property": "pair of antisites", "of": {"defect": "Ag and Pb on each other's sites", "charge": 0}, "method": {"name": "r²SCAN supercell, relaxed in a fixed cell", "program": "our DFT code", "known_error": "It wasn't checked against measurement; in our tests larger cells changed it by up to 0.52 eV, and may change it by more where the two atoms aren't neighbours or leave their sites."}, "notes": ["Two nearby atoms of unlike elements, from among Ag, Dy and Pb, were exchanged in a supercell of 48 atoms that repeats every 9.5 Å, and all atoms were relaxed in the fixed cell.", "The values leave out spin–orbit coupling.", "The remaining notes are on the crystal's structure and ground state.", "Dy is calculated as trivalent, with its 4f electrons held in the core, so their moment and levels are left out. Its PAW file is pslibrary's, regenerated with an added f projector that was set by agreement with VASP.", "The ground state's values with spin–orbit coupling are our DFT code's without it, plus the changes that VASP finds in r²SCAN, since our DFT code can't add it with our PAW files that hold 4f electrons in the core."], "caution": "The crystal's structure or ground state is in some doubt; see the notes after the results.", "values": {"energy_to_exchange_two_nearby_atoms_eV": 1.7}, "structure": {"cell": {"a": 4.764, "c": 7.505}, "sites": [["Dy", "2a", 0, 0, 0], ["Ag", "2b", "1/3", "2/3", 0.1803], ["Pb", "2b", "1/3", "2/3", 0.7806]], "relaxed_in": "r²SCAN", "starting_structure": "a calculated one from the Materials Project"}, "ground_state": {"method": "r²SCAN", "program": "our DFT code", "energy_above_hull_meV_per_atom": 0, "magnetic_order_without_4f_moments": "none"}, "notes_on_the_results": {"notes": ["The cheapest pair that stays exchanged is Ag–Pb (2.85 Å), whose exchange takes 1.70 eV.", "The mean distance to the atoms that were nearest to each site goes from 2.96 to 3.15 Å with Pb on Ag's site (3 Dy, 3 Pb and 1 Ag, which end at 2.75 to 3.48 Å) and from 2.89 to 2.76 Å with Ag on Pb's site (1 Pb and 3 Ag). Those atoms are each site's nearest before the swap, and needn't be so afterwards.", "A learned potential (PET-OMat) gave DFT its first guesses, and found no other low minimum by pushing the atoms around this pair, leaving aside any in which it goes back. Also relaxed: Ag–Pb (3.00 Å), 0.29 eV higher; Ag–Dy (3.65 Å), 0.78 eV higher. Part of that comparison is only on the relaxation's coarser k-points. Ag–Dy (3.07 Å) doesn't count, since on relaxing one of the two atoms goes back to its own site. Further pairs were relaxed only with that potential, which puts Dy–Pb (3.46 Å) and Dy–Pb (3.21 Å) higher, though it can misrank them.", "The remaining notes are on the crystal's structure and ground state.", "Learned potentials relaxed some other structures of this formula and put them higher, and DFT didn't calculate them, so one may still be lower."]}, "run_times": {"this_property": ["The learned potential PET-OMat, relaxations of a supercell with an antisite pair, 2 runs (48 atoms): 30 s (1 defect position) and 38 s (5 defect positions) on 16 vCPUs (AMD EPYC).", "Our DFT code, r²SCAN relaxation in a fixed cell, 6 runs (48 atoms, 18 k-points): from 42 s (5 steps) to 3.4 min (17 steps) on 16 vCPUs (AMD EPYC), summing to 8.7 min.", "Our DFT code, r²SCAN single point, 10 runs (48 atoms): from 87 s (18 k-points, spin-polarised) to 4.1 min (144 k-points) on 16 vCPUs (AMD EPYC), summing to 21 min.", "Our DFT code, r²SCAN single point, 2 runs (6 atoms): 9 s (144 k-points) and 22 s (1,152 k-points) on 4 vCPUs (AMD EPYC).", "Together these used 8.3 vCPU-hours.", "Its runs, timed or not, include those on the perfect crystal."]}}